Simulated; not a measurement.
{"formula": "PdSeO3", "space_group": "P2_1/m", "property": "point defect", "of": {"defect": "F on O's site", "site": ["O", "4f", 0.2966, 0.5395, 0.2901]}, "method": {"name": "DD-RSH-CAM supercell at one k-point, with the atoms held where r²SCAN+rVV10 left them after a search in PBEsol, and corrected for its size", "program": "VASP 6.6.1, with our DFT code for the band gap and the permittivities, and pydefect 0.10.1 for the correction", "known_error": "Seventeen donors' levels were 0.19 eV from measured ones on average, but the six deeper than 0.1 eV were 0.4 off and the worst 1.7."}, "notes": ["Charges from +1 to −1 were calculated, in a supercell of 60 atoms whose images lie 9.9 Å apart. There, at one mean-value k-point, away from Γ, VASP relaxed 13 defect structures with PBEsol, and then, with r²SCAN+rVV10, the best at each charge that the defect held. A relaxation stops, often at its first step in the second functional, once it is predicted to gain under 4 meV more in the first or 8 meV in the second, and that gain is counted. One that runs out of steps may have up to 50 meV left. The size correction (after Kumagai and Oba) uses a static permittivity of 5.1 to 7.5 by axis. Of two sites it is on the one that is lowest at a charge of +1, by 0.38 eV in PBEsol. Its other charges were started only there, and on another site its levels may differ.", "VASP then ran DD-RSH-CAM on four of the defect's structures and on the perfect cell, with the atoms held. Those are the states that were stable in r²SCAN or might become so, and the hybrid hasn't tested any other charge. The valence-band top is the perfect cell's highest level, moved by r²SCAN's step from its k-point to the true top, and the gap of 4.5 eV is DD-RSH-CAM's by our DFT code. DD-RSH-CAM's share of exact exchange falls from 100% at short range to 21% at long range, which is the inverse of the crystal's electronic permittivity, and is half way between at 0.4 Å. Where a band edge is made of d levels whose shell isn't full, DD-RSH-CAM's gap can be far too wide: by 1 to 3 eV in the monoxides from MnO to NiO (Liu et al., 2020, J. Phys.: Condens. Matter 32, 015502). In our tests it is 0.7 eV too wide in TiO₂, whose shell is empty, and in LiCoO₂, whose cobalt has no moment, it is 6.5 eV where HSE06 gives 4.2.", "Only the nearest neighbours are listed, so longer bonds may be left out.", "The remaining notes are on the crystal's structure and ground state.", "In our tests on compounds of Rh, Ir, Pd, Pt or Au with oxygen or a halogen, the gap in r²SCAN+rVV10 was typically 30 to 50% narrower than HSE06's, which may itself be too wide."], "caution": "Some of these results are doubtful; see the notes after them.", "structure": {"cell": {"a": 3.87, "b": 6.385, "c": 6.112, "beta": 96.4}, "sites": [["Pd", "2a", 0, 0, 0], ["Se", "2e", 0.4376, 0.25, 0.6696], ["O", "2e", 0.2926, 0.25, 0.9411], ["O", "4f", 0.2966, 0.5395, 0.2901]], "relaxed_in": "r²SCAN+rVV10", "starting_structure": "a measured one from the Crystallography Open Database"}, "values": {"host_band_gap_eV": 4.49, "stable_charges": [1, 0, -1], "transition_levels": [{"charges": "+1/0", "above_valence_band_eV": 2.24, "below_conduction_band_eV": 2.25}, {"charges": "0/-1", "above_valence_band_eV": 2.81, "below_conduction_band_eV": 1.67}]}, "ground_state": {"method": "r²SCAN+rVV10", "program": "our DFT code", "energy_above_hull_meV_per_atom": 5, "magnetic_order": "none"}, "notes_on_the_results": {"notes": ["As the Fermi level rises through the gap, the defect's charge goes from +1 to 0, then −1. (+1/0) lies 2.24 eV above the valence-band top and 2.25 eV below the conduction-band bottom. (0/−1) lies 2.81 eV above the valence-band top and 1.67 eV below the conduction-band bottom.", "Counting from the valence-band top, the study from r²SCAN+rVV10's energies, in HSE06's gap of 2.8 eV, has (+1/0) at 1.19 eV; (0/−1) at 1.34 eV. That puts (+1/0) 1.65 eV and (0/−1) 1.50 eV below HSE06's conduction-band bottom.", "At a charge of +1, it has 1 Se at 1.94 Å and 1 Pd at 2.10 Å, where O had 1 Se at 1.69 Å and 1 Pd at 2.02 Å. At a charge of 0, with one unpaired electron and 62% of the atoms' spin on one Se, it has 1 Pd at 1.97 Å, where O had 1 Se at 1.69 Å and 1 Pd at 2.02 Å (of which 1 Se is now 2.45 Å away), and lies 0.3 Å off the site. At a charge of −1, it has 1 Se at 2.04 Å, where O had 1 Se at 1.69 Å and 1 Pd at 2.02 Å (of which 1 Pd is now 2.92 Å away), and lies 1.3 Å off the site, and one Se atom has moved 0.8 Å towards the defect's site.", "At a charge of −1, DD-RSH-CAM leaves a force of 1.8 eV/Å, net of any in the perfect cell, on an atom, so that state might gain up to some tenths of an eV by relaxing."]}, "run_times": {"this_property": ["Our DFT code, r²SCAN DFPT permittivity and Born charges with their ground state (10 atoms, 108 k-points, further k-points of its own for the field's response): 18 s on 16 vCPUs (AMD EPYC).", "Our DFT code, RPA@r²SCAN dielectric matrix at one q-point with its ground state (10 atoms, 4 k-points, 626 empty bands, 150 eV screening cutoff): 10 s on 16 vCPUs (AMD EPYC).", "Our DFT code, DD-RSH-CAM single point (10 atoms, 112 k-points): 81 s on 16 vCPUs (AMD EPYC).", "Our DFT code, DD-RSH-CAM's screened stand-in single point with band energies (10 atoms, 112 k-points, bands at 3 k-points): 1.8 min on 16 vCPUs (AMD EPYC).", "Our DFT code, r²SCAN single point, 2 runs (10 atoms): 4 s (60 k-points) and 9 s (240 k-points) on 4 vCPUs (Intel Xeon 6975P-C).", "Our DFT code, r²SCAN single point with band energies, 4 runs (10 atoms): from 6 s (60 k-points, bands at 29 k-points) to 31 s (60 k-points, bands at 144 k-points) on 4 vCPUs (Intel Xeon), summing to 61 s.", "Our DFT code, HSE06 single point with band energies (10 atoms, 112 k-points, bands at 3 k-points): 76 s on 16 vCPUs (AMD EPYC).", "Our DFT code, r²SCAN DFPT Γ-point phonons, permittivity and Born charges with their ground state (10 atoms, 108 k-points, further k-points of its own for the field's response): 64 s on 4 vCPUs (AMD EPYC 9R45).", "pydefect, finite-size charge corrections, 17 runs: 2 to 3 s each on 4 vCPUs (Intel Xeon), summing to 37 s.", "Its runs, timed or not, include those on the perfect crystal, and the semilocal search for the defect's structures."]}}